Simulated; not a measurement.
{"formula": "Ca2Au5Al2", "space_group": "P4/mmm", "property": "Bader charges", "method": {"name": "r²SCAN, with Bader's analysis of the density", "program": "our DFT code", "known_error": "In our tests on over 100 crystals, our DFT code's and VASP's mean charges of an element differed by 0.01 e in the median, and by about 0.3 e at most, in perchlorates, where our DFT code's match a calculation with all the electrons."}, "notes": ["Sites are numbered by element in the order of the structure's list, and are given only where an element's atoms differ by 0.05 e or more.", "A Bader charge is not an oxidation state: in a salt it's usually smaller, and in an alloy it also counts how the atoms share the space.", "Our own script averages the atoms' charges, and gives any maximum of the density on a bond between two like atoms of a non-metal or metalloid to those atoms.", "Electrons between the atoms, as in an electride, count as an atom's unless the density has a maximum there.", "The values leave out spin–orbit coupling."], "values": {"mean_charges_e": {"Ca": 1.46, "Au": -1.13, "Al": 1.36}, "charges_of_unlike_sites_e": {"Au1": -0.57, "Au2": -1.27}, "mean_basin_volumes_Å3": {"Ca": 13.4, "Au": 26.6, "Al": 11.5}}, "structure": {"cell": {"a": 4.599, "c": 8.646}, "sites": [["Ca", "1a", 0, 0, 0], ["Ca", "1b", 0, 0, 0.5], ["Au", "1c", 0.5, 0.5, 0], ["Au", "4i", 0, 0.5, 0.227], ["Al", "2h", 0.5, 0.5, 0.3473]], "relaxed_in": "r²SCAN", "starting_structure": "a calculated one from the Alexandria database"}, "ground_state": {"method": "r²SCAN", "program": "our DFT code", "energy_above_hull_meV_per_atom": 86, "magnetic_order": "none"}, "run_times": {"this_property": ["Our DFT code, r²SCAN single point with Bader charges (9 atoms, 486 k-points): 22 s on 4 vCPUs (AMD EPYC)."]}}